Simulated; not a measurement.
{"title": "Be in place of Ga, by its depth in GaN(0001)-2×2 with Ga adatoms", "sort": "surface segregation", "process": "epitaxy on GaN from the vapour, or its doping, pretreatment or contamination", "equation": "Be (deep) + Ga (shallow) → Be (shallow) + Ga (deep)", "surface": "GaN(0001)-2×2 with Ga adatoms: the face that ends in Ga, with one adatom over a second-layer atom (the T4 site) and one rest atom in each 2×2 unit. It is clean.", "series": [{"series": "surface segregation, as the dopant changes (its sublattice: cation sites; crystal: GaN; face: (0001)-2×2 with metal adatoms; cover: none)", "what_changes": "the dopant", "here": "Be"}, {"series": "surface segregation, as the crystal changes (dopant: Be; its sublattice: cation sites; face: (0001)-2×2 with metal adatoms; cover: none)", "what_changes": "the crystal", "here": "GaN"}, {"series": "surface segregation, as the face changes (dopant: Be; its sublattice: cation sites; crystal: GaN; cover: none)", "what_changes": "the face", "here": "(0001)-2×2 with metal adatoms"}], "method": {"slab": "The slab has 10 atomic layers, and was built at the bulk's r²SCAN+rVV10 lattice constants. Its lowest two layers are held, as is the underside's ending of H on three dangling bonds in four and BF₃ on the fourth. The top's reconstruction and cover were chosen, and weren't tested against others. The dopant was relaxed from the lattice's sites. No other form, such as an interstitial, was searched for. For this record DFT relaxed all but the 45 held atoms of the slab's 144 (BeGa₆₂B₃N₆₀H₉F₉), in a periodic cell of 11.01 by 11.01 Å at 120° (1.05 nm²) that is 27.5 Å high.", "dft": "Plane-wave PAW DFT in our DFT code, with a cutoff of 570 eV (around which the plane waves fade out), a 2×2 mesh of k-points shifted from Γ by 0.5 and 0.5 of a step, Gaussian smearing of 0.02 eV and a dipole correction. Structures were converged on r²SCAN+rVV10's own forces, to 0.03 eV/Å unless a doubt says otherwise, by our optimiser, in which a learned potential only chooses the next point. Each energy is then a single point with a search for lower electronic states, magnetic ones included. The values in HSE06-D3(BJ), rev-vdW-DF2 and RPBE are such single points on r²SCAN+rVV10's structures, and not those methods' own minima or saddles. RPBE has no dispersion term, so can put a state that dispersion binds, as it does a large adsorbed molecule, far too high.", "search": "Each slab was relaxed by DFT from the built lattice, with no search for rebuilt forms, so a lower form may exist."}, "known_errors": ["This sort of step missed our check against measurements. Against 6 measured segregation enthalpies on Si(001) and Ge(001), r²SCAN+rVV10 was off by 0.29 eV on average (53% of their mean size), and too low in 4. On the same structures the error was 0.30 eV (53%) in HSE06-D3(BJ), 0.26 eV (47%) in rev-vdW-DF2, 0.28 eV (51%) in RPBE. Of 9 differences over 0.3 eV between those cases, r²SCAN+rVV10 had the right sign in 8, and was off by 0.39 eV (72%) on average. The references are all one laboratory's, from growth that may not have reached equilibrium, and no compound was checked.", "On our structures, mostly of non-metals, VASP's single points repeated 133 of r²SCAN+rVV10's barriers to 0.008 eV on average (1% of their mean size), and 159 reaction energies to 0.012 eV (1%). A finer k-mesh moved such values by under 0.01 eV on average (under 1%), and by 0.17 eV at most.", "Segregation energies can depend more on the k-mesh than that average, where the dopant gives a carrier. A dopant can also give its carrier to the surface's own states, and its energy then needn't have levelled off by the deep reference's layer.", "Energies are electronic ones, extrapolated to no smearing, with no zero-point, thermal or entropy terms and no spin–orbit coupling. They hold for this slab and coverage, and the slab's size wasn't varied for this case."], "doubts": ["This thin slab has an unscreened field from the crystal's polarisation, which a thick film lacks. It shifts a charged dopant's energy with depth, so these values aren't a thick film's.", "Some of these results are doubtful; see the notes after them."], "values": [{"quantity": "segregation energy to an adatom's place", "definition": "The neutral slab's energy with the Be atom there, less that with it in the fifth atomic layer, so it's negative where the shallower site is favoured. There is one Be atom to 105 Å² of the face, so neither state is the dilute bulk's. Where a layer has several such sites, the lowest counts.", "eV": {"r²SCAN+rVV10": 1.68, "HSE06-D3(BJ)": 1.69, "rev-vdW-DF2": 1.92, "RPBE": 1.94}, "agreement": "The slab's 3 methods with dispersion agree on the sign, and span 0.24 eV, or 14% of r²SCAN+rVV10's value. RPBE, without dispersion, has the same sign as r²SCAN+rVV10."}, {"quantity": "segregation energy to the top atomic layer (a site that bears an adatom)", "definition": "As for the value before, at this site.", "eV": {"r²SCAN+rVV10": -0.73, "HSE06-D3(BJ)": -0.86, "rev-vdW-DF2": -0.78, "RPBE": -0.86}, "agreement": "The slab's 3 methods with dispersion agree on the sign, and span 0.13 eV, or 18% of r²SCAN+rVV10's value. RPBE, without dispersion, has the same sign as r²SCAN+rVV10."}, {"quantity": "segregation energy to the top atomic layer (a threefold site)", "definition": "As for the value before, at this site.", "eV": {"r²SCAN+rVV10": -0.74, "HSE06-D3(BJ)": -0.74, "rev-vdW-DF2": -0.76, "RPBE": -0.79}, "agreement": "The slab's 3 methods with dispersion agree on the sign, and span 0.02 eV, or 3% of r²SCAN+rVV10's value. RPBE, without dispersion, has the same sign as r²SCAN+rVV10."}, {"quantity": "segregation energy to the third atomic layer", "definition": "As for the value before, at this site.", "eV": {"r²SCAN+rVV10": -0.17, "HSE06-D3(BJ)": -0.18, "rev-vdW-DF2": -0.19, "RPBE": -0.21}, "agreement": "The slab's 3 methods with dispersion agree on the sign, and span 0.02 eV, or 12% of r²SCAN+rVV10's value. RPBE, without dispersion, has the same sign as r²SCAN+rVV10."}], "states": {"about": "All of these are r²SCAN+rVV10's, unless a key names another method. An atom's number is its place in the cell, and a bonded neighbour is any atom within about 1.3 times the sum of the covalent radii, which at a saddle can be a mere contact. Atoms' moments are Hirshfeld's. A slab's gap and edges are those of the whole thin slab at its k-points, surface states and underside included, so they aren't the material's own. Those points omit Γ, so they can overstate even the slab's gap, and serve only to compare states. The dipole is the whole cell's, and is positive where its positive end is on top.", "each": [{"state": "Be in an adatom's place", "formula": "BeGa₆₂B₃N₆₀H₉F₉", "forms_relaxed_by_dft": 1, "bonded_neighbours_Å": {"Be143": "Ga1 2.18, Ga4 2.18, Ga6 2.44"}, "bader_charges_e": {"Be143": 1.23}, "moments_muB": {"cell": 1.0, "Ga6": 0.35, "Be143": 0.23, "N16": 0.11}, "gap_eV": {"r²SCAN+rVV10": 0.98, "HSE06-D3(BJ)": 1.42}, "band_edges_from_the_vacuum_eV": {"r²SCAN+rVV10": {"highest_filled": -4.96, "lowest_empty": -3.97}, "HSE06-D3(BJ)": {"highest_filled": -5.09, "lowest_empty": -3.67}}, "dipole_e_Å": 1.03, "positions_Å": "Ga1 3.64 0.02 19.22; Ga4 6.42 1.62 19.22; Ga6 3.70 3.12 19.00; Be143 4.66 1.46 20.51"}, {"state": "Be in the top atomic layer (a site that bears an adatom)", "formula": "BeGa₆₂B₃N₆₀H₉F₉", "forms_relaxed_by_dft": 1, "bonded_neighbours_Å": {"Be6": "N16 1.67, N20 1.71, N17 1.71"}, "bader_charges_e": {"Be6": 1.73}, "moments_muB": {"cell": 1.0, "Ga143": 0.49, "Ga1": 0.11, "Ga4": 0.11}, "gap_eV": {"r²SCAN+rVV10": 0.8, "HSE06-D3(BJ)": 1.21}, "band_edges_from_the_vacuum_eV": {"r²SCAN+rVV10": {"highest_filled": -4.57, "lowest_empty": -3.77}, "HSE06-D3(BJ)": {"highest_filled": -4.62, "lowest_empty": -3.41}}, "dipole_e_Å": 1.03, "positions_Å": "Be6 3.67 3.17 18.53; N16 4.50 1.73 18.32; N17 1.97 3.20 18.38; N20 4.50 4.66 18.38"}, {"state": "Be in the top atomic layer (a threefold site)", "formula": "BeGa₆₂B₃N₆₀H₉F₉", "forms_relaxed_by_dft": 1, "bonded_neighbours_Å": {"Be3": "N15 1.70, N13 1.71, N17 1.72"}, "bader_charges_e": {"Be3": 1.73}, "moments_muB": {"cell": 1.0, "Ga143": 0.32, "Ga6": 0.25, "Ga1": 0.11}, "gap_eV": {"r²SCAN+rVV10": 0.57, "HSE06-D3(BJ)": 0.99}, "band_edges_from_the_vacuum_eV": {"r²SCAN+rVV10": {"highest_filled": -4.71, "lowest_empty": -4.13}, "HSE06-D3(BJ)": {"highest_filled": -4.78, "lowest_empty": -3.79}}, "dipole_e_Å": 1.12, "positions_Å": "Be3 0.90 1.58 18.57; N13 1.75 0.11 18.37; N15 -0.80 1.59 18.38; N17 1.76 3.07 18.39"}, {"state": "Be in the third atomic layer", "formula": "BeGa₆₂B₃N₆₀H₉F₉", "forms_relaxed_by_dft": 2, "bonded_neighbours_Å": {"Be29": "N43 1.77, N42 1.80, N39 1.83, N17 1.91"}, "bader_charges_e": {"Be29": 1.73}, "moments_muB": {"cell": 1.0, "Ga143": 0.35, "Ga6": 0.22}, "gap_eV": {"r²SCAN+rVV10": 0.71, "HSE06-D3(BJ)": 1.14}, "band_edges_from_the_vacuum_eV": {"r²SCAN+rVV10": {"highest_filled": -4.77, "lowest_empty": -4.06}, "HSE06-D3(BJ)": {"highest_filled": -4.85, "lowest_empty": -3.71}}, "dipole_e_Å": 1.23, "positions_Å": "N17 1.84 3.23 18.24; Be29 1.84 3.21 16.33; N39 0.96 1.68 15.84; N42 3.55 3.18 15.79; N43 0.98 4.66 15.77"}, {"state": "Be in the fifth atomic layer", "formula": "BeGa₆₂B₃N₆₀H₉F₉", "forms_relaxed_by_dft": 2, "bonded_neighbours_Å": {"Be54": "N68 1.81, N65 1.81, N64 1.81, N42 1.85"}, "bader_charges_e": {"Be54": 1.73}, "moments_muB": {"cell": 1.0, "Ga143": 0.33, "Ga6": 0.25}, "gap_eV": {"r²SCAN+rVV10": 0.65, "HSE06-D3(BJ)": 1.08}, "band_edges_from_the_vacuum_eV": {"r²SCAN+rVV10": {"highest_filled": -4.78, "lowest_empty": -4.13}, "HSE06-D3(BJ)": {"highest_filled": -4.86, "lowest_empty": -3.77}}, "dipole_e_Å": 1.46, "positions_Å": "N42 3.67 3.18 15.63; Be54 3.67 3.18 13.78; N64 4.53 1.69 13.20; N65 1.95 3.17 13.20; N68 4.53 4.66 13.20"}]}, "notes_on_the_results": {"doubts": ["As DFT relaxed the state “Be in the top atomic layer (a site that bears an adatom)”, Be6–Ga143 parted.", "The slab is bonded otherwise in the state “Be in the top atomic layer (a site that bears an adatom)” than in “Be in the fifth atomic layer” (Be6–Ga143 parted), so the energy between them includes that rebuilding.", "In the deep reference the dopant's carrier lies mostly on atoms of the surface. So that is no neutral dopant in the bulk, and each value depends on the reference's depth, through the two charges' attraction."]}, "run_times": ["r²SCAN+rVV10 relaxation in our DFT code, with the learned potential PET-MAD choosing the steps, 7 runs (144 atoms): 914 to 2,550 s each on 16 vCPUs (AMD EPYC, Intel Xeon, Intel Xeon 6975P-C).", "r²SCAN+rVV10 single point in our DFT code, with a search for lower electronic states, 7 runs (144 atoms): 310 to 568 s each on 16 vCPUs (AMD EPYC, Intel Xeon).", "rev-vdW-DF2 single point in our DFT code, with a search for lower electronic states, 5 runs (144 atoms): 209 to 622 s each on 16 vCPUs (AMD EPYC, Intel Xeon, Intel Xeon 6975P-C).", "RPBE single point in our DFT code, with a search for lower electronic states, 5 runs (144 atoms): 225 to 532 s each on 16 vCPUs (AMD EPYC, AMD EPYC 9755, Intel Xeon).", "HSE06-D3(BJ) single point in our DFT code, with a search for lower electronic states, 5 runs (144 atoms): 570 to 1,413 s each on 32 vCPUs (AMD EPYC, AMD EPYC 9755, Intel Xeon)."]}